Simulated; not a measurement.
{"material": "C2/c Cu₆Sn₅(110) on P6/mmm YCu₅(10-10)", "family": "joints between two conductors", "design": {"substrate": "YCu5", "film": "Cu6Sn5", "fit": 1}, "method": "One abrupt interface between two stoichiometric slabs in vacuum, at 0 K, with the film strained to the substrate. Indices are on the axes of each space group's standard setting. Each crystal was relaxed beforehand in r²SCAN+rVV10 in VASP. The learned potential PET-MAD ranked its faces and endings, and with D3 chose the arrangement, and but for magnetic metals and some other magnets set the film's thinning and inner displacements and each slab's far face, which DFT holds as they are. r²SCAN+rVV10 in our DFT code (PAW, 480 eV, dipole correction) relaxed up to 6 Å on each side of the interface, and the same atoms of each slab alone, for up to three pairs of endings. The values are those of the pair with the highest work of separation less the cost of its two cuts, which is the potential's less what the bare slabs gain in DFT.", "check_against_measurements": {"summary": "The works were compared with published values for 30 pairs. The 6 pairs of solid elements, whose values rest on estimated surface energies, were 0.27 J/m² off (root mean square), but the 24 of a metal on a carbide, nitride or boride, mostly measured as liquid drops and then raised by 28% (the median by which the solid metals' calculated surface energies exceed their liquids' measured surface tensions), were 1.3 J/m² too high on average, and their differences hardly beat predicting none (1.15 against 1.26 J/m²). The work functions of 41 faces, nearly all of elements, were 0.31 eV off, and 0.11 eV too low on average. Works between other compounds, and the distance, are unchecked. About a fifth of the library was added after this comparison: most of its magnets, ordered alloys and semimetals, every crystal of over 24 atoms, and those with Pr, Nd or a noble gas.", "properties": {"work of separation": {"bar": "missed, with an error in a change of 1.18 J/m², against a bar of 0.45 and 1.44 for predicting no change", "least_change_taken_as_resolved": "1.45 J/m²"}, "contact potential": {"bar": "missed, with an error in a change of 0.41 eV, against a bar of 0.30 and 0.82 for predicting no change", "least_change_taken_as_resolved": "0.45 eV"}}}, "warnings": ["Nothing tests how far the two crystals would react in time, or whether this interface could be grown. Other faces, endings or oxygen contents can give very different values."], "caution": "Some of these results are doubtful; see the notes after them.", "substrate": {"formula": "YCu5", "space_group": "P6/mmm", "lattice_lengths_A": [4.995, 4.995, 4.01], "face": "(10-10)", "cells_in_the_ending": 1, "outer_planes_before_relaxing": "Cu, Cu₂ at 0.7 Å, Cu at 1.4 Å, YCu at 2.9 Å", "on_the_relaxed_bare_face": "each element's outermost atom lies at a depth of 0.0 Å for Cu and 2.7 Å for Y", "bare_work_function_eV": 4.35}, "film": {"formula": "Cu6Sn5", "space_group": "C2/c", "lattice_lengths_A": [10.944, 7.237, 9.824], "face": "(110)", "cells_in_the_ending": 1, "outer_planes_before_relaxing": "Cu₂, Sn at 0.3 Å, Cu₂Sn₂ at 1.3 Å, Cu at 1.6 Å", "on_the_relaxed_bare_face": "each element's outermost atom lies at a depth of 0.0 Å for Sn and 0.6 Å for Cu", "note": "The lattice lengths are the unstrained crystal's, and the bare levels the strained film's.", "bare_work_function_eV": 4.43}, "fit": "1 cell of Cu₆Sn₅(110) on 3 of YCu₅(10-10), with [1-10] along [1-213], in 60.1 Å² and 98 atoms; the film is strained by −2.3% and −3.8% in the plane and +3.1% along its normal", "values": {"work_of_separation_J_per_m2": 2.54, "shortest_distance_across_A": 2.34, "contact_potential_eV": 0.07}, "standard_errors": {}, "definitions": {"work_of_separation_J_per_m2": "The energy to part the interface into two relaxed slabs, with the film still strained.", "shortest_distance_across_A": "The shortest distance between an atom of the substrate and one of the film.", "contact_potential_eV": "The film's work function less the substrate's, on the bare faces that join."}, "search": ["the learned potential PET-MAD, with D3's dispersion, relaxed 48 placings of 6 pairs of endings, and has a work of separation of 3.05 J/m² for this one", "YCu₅ ends, before relaxing and in one cell of its face, in Cu, Cu₂ at 0.7 Å, Cu at 1.4 Å, YCu at 2.9 Å", "Cu₆Sn₅ ends, before relaxing and in one cell of its face, in Cu₂, Sn at 0.3 Å, Cu₂Sn₂ at 1.3 Å, Cu at 1.6 Å"], "other_endings": ["in the same DFT with Cu₆Sn₅ ending in CuSn, Cu₂Sn₂ at 1.0 Å, Cu at 1.3 Å, Sn at 1.9 Å (the cut goes through a plane of Cu₂Sn, and leaves it partly filled, with CuSn), which ranks 0.23 J/m² behind: contact potential +0.09 eV and work of separation 2.46 J/m², with a bare work function of 4.45 eV for Cu₆Sn₅ and Cu–Cu nearest across (its joined cell's furthest atom, of Cu, moved 2.58 Å; less sure, for a rearranged joined cell)", "in the same DFT with YCu₅ ending in YCu, Cu at 1.4 Å, Cu₂ at 2.2 Å, Cu at 2.9 Å, which ranks 0.30 J/m² behind: contact potential +1.01 eV and work of separation 2.24 J/m², with a bare work function of 3.41 eV for YCu₅ and Cu–Cu nearest across (its joined cell's furthest atom, of Cu, moved 1.15 Å; less sure, for a rearranged bare slab)"], "bonding": "shortest distance across 2.34 Å (Cu–Cu, the film's atom first); contacts within 1.17 times their covalent radii and 0.7 Å of both atoms' shortest: Cu–Cu 36.6 per nm² at 2.34–2.98 Å, Sn–Cu 25.0 per nm² at 2.58–3.03 Å", "structure": {"cell_A": [[4.01, 4.995, 0.0], [-8.02, 4.995, 0.0], [0.0, 0.0, 38.4]], "symbols": "Y Cu Cu Cu Cu Cu Y Cu Cu Cu Cu Cu Y Cu Cu Cu Cu Cu Y Cu Cu Cu Cu Cu Y Cu Cu Cu Cu Cu Y Cu Cu Cu Cu Cu Y Cu Cu Cu Cu Cu Y Cu Cu Cu Cu Cu Y Cu Cu Cu Cu Cu Sn Sn Cu Cu Sn Sn Sn Cu Cu Cu Sn Cu Cu Sn Cu Cu Cu Sn Sn Sn Cu Cu Sn Sn Cu Cu Sn Sn Sn Cu Cu Cu Sn Cu Cu Sn Cu Cu Cu Sn Sn Sn Cu Cu", "substrate_atoms": 54, "positions_from_the_learned_potential_A": [[-4.01, 7.49, 7.27], [-2.01, 4.99, 7.26], [-4.01, 4.99, 8.65], [-2.01, 6.25, 9.35], [-2.01, 8.73, 9.35], [-4.01, 7.49, 10.07], [-4.01, 5.0, 11.5], [-2.01, 7.49, 11.5], [-4.01, 7.49, 12.92], [-6.02, 3.75, 13.64], [-2.01, 6.24, 13.64], [-0.02, 0.04, 14.38], [-4.02, 7.5, 15.73], [-1.92, 4.99, 15.77], [-4.01, 5.02, 16.97], [-2.05, 6.29, 17.86], [-5.85, 3.78, 18.02], [-3.95, 7.68, 18.55], [-0.0, 2.5, 7.27], [-6.02, 4.99, 7.26], [4.01, 4.99, 8.65], [-6.02, 6.25, 9.35], [2.0, 3.74, 9.35], [-0.0, 2.5, 10.07], [0.0, 0.0, 11.5], [2.0, 2.5, 11.5], [-0.0, 2.5, 12.92], [2.01, 3.75, 13.64], [-6.02, 6.24, 13.64], [0.01, 4.99, 14.32], [-0.01, 2.55, 15.89], [-6.03, 5.0, 15.75], [-3.97, 9.93, 17.11], [-6.01, 6.27, 17.93], [2.02, 3.73, 17.85], [-0.0, 2.8, 18.9], [-0.0, 7.49, 7.27], [2.0, 4.99, 7.26], [-0.0, 4.99, 8.65], [-2.01, 1.26, 9.35], [-2.01, 3.74, 9.35], [-0.0, 7.49, 10.07], [0.0, 5.0, 11.5], [-2.01, 2.5, 11.5], [-4.01, 2.5, 12.92], [-2.01, 3.75, 13.64], [-2.01, 1.25, 13.64], [-3.99, 4.95, 14.37], [-0.02, 7.41, 15.87], [1.95, 5.02, 15.78], [-0.04, 4.99, 17.49], [-1.96, 1.31, 17.88], [-2.17, 3.68, 17.86], [0.01, 7.33, 18.96], [-3.46, 2.33, 31.14], [-2.07, 5.09, 30.67], [2.18, 5.53, 30.23], [-1.83, 7.72, 30.12], [-5.66, 5.48, 30.34], [-4.17, 8.76, 29.41], [0.41, 3.92, 29.31], [0.18, 1.33, 29.02], [-3.94, 3.89, 28.96], [-3.55, 6.34, 28.84], [-2.32, 1.97, 28.19], [-5.82, 7.13, 27.92], [-1.84, 4.61, 27.84], [-1.38, 7.23, 27.5], [-0.14, 2.83, 26.9], [0.25, 5.31, 26.72], [-3.82, 7.8, 26.66], [-4.26, 5.16, 26.62], [-7.41, 5.37, 26.52], [2.0, 3.67, 25.57], [-1.78, 1.32, 25.57], [-1.89, 8.63, 25.26], [-1.63, 4.05, 25.13], [-0.06, 6.72, 24.42], [0.1, 2.21, 24.28], [-3.93, 4.48, 24.01], [-3.73, 7.11, 24.05], [-6.36, 5.43, 23.23], [2.44, 5.7, 22.73], [2.09, 3.03, 23.0], [-1.91, 5.46, 22.88], [-1.61, 8.0, 22.76], [-0.22, 3.58, 21.93], [-3.91, 8.72, 21.8], [0.06, 6.29, 21.63], [-3.5, 3.93, 21.43], [1.03, 4.98, 19.77], [-1.92, 2.17, 20.35], [-5.93, 4.65, 20.63], [-2.29, 7.02, 20.45], [-5.75, 7.28, 20.42], [-0.24, 0.24, 19.64], [-1.36, 4.71, 19.86], [-3.96, 5.22, 19.3]], "relaxed_positions_A": [[-4.01, 7.49, 7.27], [-2.01, 4.99, 7.26], [-4.01, 4.99, 8.65], [-2.01, 6.25, 9.35], [-2.01, 8.73, 9.35], [-4.01, 7.49, 10.07], [-4.01, 5.0, 11.5], [-2.01, 7.49, 11.5], [-4.01, 7.49, 12.92], [-6.02, 3.75, 13.64], [-2.01, 6.24, 13.64], [-0.01, 0.04, 14.38], [-4.03, 7.5, 15.72], [-1.93, 4.99, 15.78], [-4.01, 5.05, 16.99], [-2.05, 6.29, 17.88], [-5.82, 3.78, 18.05], [-3.94, 7.68, 18.55], [-0.0, 2.5, 7.27], [-6.02, 4.99, 7.26], [4.01, 4.99, 8.65], [-6.02, 6.25, 9.35], [2.0, 3.74, 9.35], [-0.0, 2.5, 10.07], [0.0, 0.0, 11.5], [2.0, 2.5, 11.5], [0.0, 2.5, 12.92], [2.01, 3.75, 13.64], [-6.02, 6.24, 13.64], [0.01, 4.99, 14.32], [-0.01, 2.55, 15.86], [-6.03, 5.0, 15.76], [-3.96, 9.93, 17.14], [-6.01, 6.27, 17.95], [2.02, 3.73, 17.87], [-0.02, 2.79, 18.9], [-0.0, 7.49, 7.27], [2.0, 4.99, 7.26], [-0.0, 4.99, 8.65], [-2.01, 1.26, 9.35], [-2.01, 3.74, 9.35], [-0.0, 7.49, 10.07], [0.0, 5.0, 11.5], [-2.01, 2.5, 11.5], [-4.01, 2.5, 12.92], [-2.01, 3.75, 13.64], [-2.01, 1.25, 13.64], [-4.0, 4.96, 14.37], [-0.02, 7.44, 15.86], [1.96, 5.01, 15.8], [-0.04, 4.99, 17.49], [-1.95, 1.32, 17.89], [-2.18, 3.7, 17.89], [0.02, 7.3, 18.98], [-3.49, 2.3, 31.18], [-2.1, 5.07, 30.71], [2.15, 5.5, 30.27], [-1.86, 7.69, 30.15], [-5.69, 5.45, 30.38], [-4.2, 8.74, 29.44], [0.38, 3.89, 29.35], [0.15, 1.3, 29.05], [-3.97, 3.86, 29.0], [-3.58, 6.32, 28.87], [-2.35, 1.94, 28.23], [-5.85, 7.1, 27.96], [-1.86, 4.59, 27.87], [-1.41, 7.21, 27.53], [-0.17, 2.8, 26.93], [0.22, 5.28, 26.76], [-3.85, 7.77, 26.69], [-4.29, 5.14, 26.65], [-7.44, 5.34, 26.56], [1.97, 3.65, 25.61], [-1.81, 1.3, 25.61], [-1.91, 8.6, 25.3], [-1.66, 4.02, 25.16], [-0.1, 6.71, 24.48], [0.07, 2.19, 24.32], [-3.95, 4.46, 24.05], [-3.73, 7.08, 24.07], [-6.38, 5.4, 23.3], [2.42, 5.65, 22.79], [2.09, 2.99, 23.04], [-1.91, 5.43, 22.92], [-1.62, 7.97, 22.79], [-0.22, 3.57, 22.0], [-3.9, 8.71, 21.84], [0.07, 6.28, 21.69], [-3.52, 3.92, 21.47], [1.0, 4.98, 19.78], [-1.91, 2.15, 20.41], [-5.94, 4.67, 20.66], [-2.26, 7.03, 20.46], [-5.75, 7.3, 20.45], [-0.25, 0.23, 19.68], [-1.39, 4.69, 19.93], [-3.96, 5.24, 19.32]], "largest_force_eV_per_A": 0.018}, "notes_on_the_results": {"warnings": ["The joined cell has rearranged, moving an atom of Cu in Cu₆Sn₅ by 2.4 Å, and another search could end elsewhere.", "Alone, the slab of Cu₆Sn₅ has rearranged, moving an atom of Cu by 2.9 Å. Its bare levels are that slab's, and the work is measured against it."]}, "run_times": ["structure search with the learned potential PET-MAD and D3 (98 atoms): 254 s on 16 vCPUs (AMD EPYC).", "r²SCAN+rVV10 relaxation of a slab in our DFT code, 7 runs (44 to 98 atoms): 64 to 709 s each on 16 vCPUs (AMD EPYC, Intel Xeon).", "r²SCAN+rVV10 single point of a slab in our DFT code, 7 runs (44 to 98 atoms): 64 to 404 s each on 16 vCPUs (AMD EPYC, Intel Xeon)."]}